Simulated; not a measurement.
{"formula": "ZrTiO4", "space_group": "C2/m", "property": "electric field gradients and quadrupole couplings", "method": {"name": "r²SCAN", "program": "dft", "known_error": "In our tests on 74 crystals, 83 quadrupole couplings of various elements lay typically 10% from the measured ones, and within 25% four times in five, though small ones can be far off."}, "notes": ["The gradients are for atoms at rest. Vzz is the tensor's principal value of largest size. A coupling is the size of eQVzz/h, for the isotope's tabulated quadrupole moment Q (Stone, IAEA, INDC(NDS)-0833, 2021). A site's number counts its element's sites in the structure's order.", "The remaining notes are on the crystal's structure and ground state.", "In a wide-gap oxide of Ti, V, Nb, Ta, Mo or W, the gap in r²SCAN is typically 0 to 15% below the measured edge of absorption, by our tests."], "structure": {"cell": {"a": 12.681, "b": 3.86, "c": 6.814, "beta": 106.54}, "sites": [["Zr", "4i", 0.1959, 0, 0.2757], ["Ti", "4i", 0.0961, 0, 0.7012], ["O", "4i", 0.0551, 0, 0.3692], ["O", "4i", 0.1338, 0, 0.9795], ["O", "4i", 0.2554, 0, 0.6459], ["O", "4i", 0.369, 0, 0.3059]], "relaxed_in": "r²SCAN", "starting_structure": "a calculated one from the Alexandria database"}, "values": {"sites": {"Zr": {"Vzz_1e21_V_per_m2": 2.31, "asymmetry": 0.38, "isotope": "91Zr", "quadrupole_coupling_size_MHz": 9.83, "highest_NQR_line_MHz": 2.87}, "Ti": {"Vzz_1e21_V_per_m2": -1.82, "asymmetry": 0.56, "Vzz_axis": "at 27° to its shortest bond (to O)", "isotope": "49Ti", "quadrupole_coupling_size_MHz": 10.8, "highest_NQR_line_MHz": 2.25}, "O1": {"Vzz_1e21_V_per_m2": 0.9, "asymmetry": 0.12, "isotope": "17O", "quadrupole_coupling_size_MHz": 0.557, "highest_NQR_line_MHz": 0.166}, "O2": {"Vzz_1e21_V_per_m2": -0.87, "asymmetry": 0.72, "isotope": "17O", "quadrupole_coupling_size_MHz": 0.539, "highest_NQR_line_MHz": 0.149}, "O3": {"Vzz_1e21_V_per_m2": 0.99, "asymmetry": 0.77, "isotope": "17O", "quadrupole_coupling_size_MHz": 0.614, "highest_NQR_line_MHz": 0.169}, "O4": {"Vzz_1e21_V_per_m2": 3.83, "asymmetry": 0.55, "isotope": "17O", "quadrupole_coupling_size_MHz": 2.37, "highest_NQR_line_MHz": 0.675}}}, "ground_state": {"method": "r²SCAN", "program": "dft", "energy_above_hull_meV_per_atom": 72, "magnetic_order": "none"}, "notes_on_the_results": {"notes": ["The remaining notes are on the crystal's structure and ground state.", "Another structure of this formula, one from Alexandria in space group P2/c, lies 67 meV per atom below the crystal."]}, "run_times": {"this_property": ["r²SCAN single point with electric field gradients (12 atoms, 240 k-points): 18 s on 4 vCPUs (AMD EPYC)."]}}